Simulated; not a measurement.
{"formula": "Sr3OsN3", "space_group": "P6_3/m", "property": "magnetic ordering temperature, exchange couplings and magnons", "method": {"name": "r²SCAN linear response, with a classical Monte Carlo", "program": "The DFT code and UppASD 6.0.2", "known_error": "On insulators it came within a fifth of the measured ordering temperature for 10 of 16 in our first test, but within a quarter for only 3 of 11 in a second, where it gave 0.5 to 5 times the measured one."}, "notes": ["These values belong to the calculated collinear order, which may well not be the real one, and another order would have others.", "The spins are turned slightly, with all the electrons free to relax, and the energy is mapped on E = −Σ J e·e over pairs of unit vectors, so a positive J favours parallel spins.", "The response is on a k-mesh of 175 points, with 152 empty bands and a smearing of 0.05 eV.", "The model leaves out anisotropy, which can hold a collinear order against a small gain.", "The Curie–Weiss temperature is much rougher than an ordering temperature, and can have the wrong sign where couplings compete.", "A coupling's neighbours are the number of such pairs that an atom of its first site has, on average.", "With the same couplings, quantum spins S would have mean-field and Curie–Weiss temperatures (S + 1)/S times as large as these classical ones.", "The values leave out spin–orbit coupling.", "The remaining notes are on the crystal's structure and ground state.", "The magnetic orders were compared without spin–orbit coupling, which is strong on Os, and can change which is lowest.", "r²SCAN can choose the wrong magnetic order, or give one to a crystal that really has none."], "caution": "Some of these results are doubtful; see the notes after them.", "values": {"neel_temperature_K": null, "mean_field_temperature_K": null, "curie_weiss_temperature_K": -132, "model_keeps_the_order": false, "magnon_bandwidth_meV": null, "mean_spins_with_what_they_induce_μB": {"Os": 1.91}, "chief_couplings": [{"pair": "Os–Os", "distance_Å": 5.21, "neighbours": 6, "spins": "opposed", "J_meV": -2.5}, {"pair": "Os–Os", "distance_Å": 5.32, "neighbours": 2, "spins": "parallel", "J_meV": -9.0}, {"pair": "Os–Os", "distance_Å": 7.77, "neighbours": 6, "spins": "parallel", "J_meV": 0.42}, {"pair": "Os–Os", "distance_Å": 9.15, "neighbours": 6, "spins": "opposed", "J_meV": -0.46}, {"pair": "Os–Os", "distance_Å": 9.36, "neighbours": 6, "spins": "opposed", "J_meV": -0.38}]}, "structure": {"cell": {"a": 7.769, "c": 5.315}, "sites": [["Sr", "6h", 0.3569, 0.0966, 0.25], ["Os", "2c", "1/3", "2/3", 0.25], ["N", "6h", 0.1072, 0.6897, 0.25]], "relaxed_in": "r²SCAN", "starting_structure": "a calculated one from the Materials Project"}, "ground_state": {"method": "r²SCAN", "program": "dft", "energy_above_hull_meV_per_atom": 0, "magnetic_order": "antiferromagnetic"}, "notes_on_the_results": {"notes": ["In this calculation it is an insulator, with a gap of 0.24 eV. That is judged on a k-mesh, between whose points so narrow a gap may close. The moment on N (0.17 μB) counts as induced, and not as a spin.", "All of one atom's couplings add up to: Os +3.98 meV. In such a sum each counts as positive where it favours this order. The model fades them out between 7 and 14 Å, and each sum is of the faded ones, though the chief couplings are given whole. In the model, parallel spins lie 19 meV per spin above this order, with the structure held.", "Cooled in UppASD, the model ends in a spiral or canted state, 8.5 meV per spin below this order. That gain is 81.0% of the cooled state's energy. In that state the Os–Os pairs at 5.21 Å that are opposed in this order have a mean cosine of −0.14, and the Os–Os pairs at 5.32 Å that are parallel in this order have a mean cosine of −0.96.", "In a classical Monte Carlo (UppASD) the cooled state orders at 36 K, against 79 K in mean field. Since that state isn't the collinear order that was calculated, neither of its temperatures is given as a value. Couplings from small turns may not hold so far from the calculated order, so they suggest only that turning some spins would lower it.", "The remaining notes are on the crystal's structure and ground state.", "Calculated moments can open a gap as narrow as this crystal's in one that is really a metal, as r²SCAN's do in TaSe₂, though a real gap may also be wider."]}, "run_times": {"this_property": ["r²SCAN single point (14 atoms, 80 k-points, spin-polarised, light settings): 28 s on 4 vCPUs (Intel Xeon).", "r²SCAN single point with exchange couplings (14 atoms, 175 k-points, spin-polarised): 6.5 min on 16 vCPUs (Intel Xeon).", "UppASD, classical Heisenberg Monte Carlo temperature scan with the model's ground state (2 spins and 76 couplings per cell, supercells of some thousands of spins): 23 s on 16 vCPUs (Intel Xeon).", "Together these used 1.9 vCPU-hours."]}}